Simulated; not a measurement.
{"formula": "Na3CrCl6", "space_group": "P-31c", "property": "infrared spectrum", "method": {"name": "r²SCAN+U (U = 1 eV on Cr), from the harmonic vibrations at Γ and the Born charges, with those charges from Berry phases, and with the electronic permittivity in HSE06", "program": "dft", "known_error": "In our tests of r²SCAN on 200 measured infrared and Raman lines of 41 crystals, half of the frequencies were within 1.6% and nine in ten within 7%, soft ones worst, but no intensity was compared with a measurement; none of those tests was on a magnet."}, "notes": ["In our tests HSE06's electronic permittivity was 5% below the measured one in MnO, and 7 to 25% below PBEsol+U's in four oxides.", "By symmetry, the optical modes are 4A1g + 10Eg, seen in Raman spectra alone; 5A2u + 9Eu, seen in infrared spectra alone; and 4A1u + 6A2g, seen in neither.", "Only a few kinds of bond are examined in naming a mode's motion, so it may also stretch others.", "The lines are at their harmonic, transverse frequencies. Stability away from Γ wasn't calculated. Intensities are areas, averaged over directions and for a mole of the formula as it's written. A relative one has the largest as 100, and is null where symmetry forbids the line. Brackets give the direction of the field that is absorbed. Only the main shares of the kinetic energy are given.", "The remaining notes are on the crystal's structure and ground state.", "In our tests on five chlorides and bromides, the gap in r²SCAN with a U was up to 1.5 eV too narrow.", "r²SCAN+U can choose the wrong magnetic order, or give one to a crystal that really has none."], "caution": "The crystal's structure or ground state is in some doubt; see the notes after the results.", "values": {"infrared_active_lines": 14, "strongest_line_cm-1": 308, "its_intensity_km_per_mol": 534, "total_intensity_km_per_mol": 1405, "highest_polar_longitudinal_frequency_cm-1": 350, "lines": [{"frequency_cm-1": 44, "symmetry": "A2g", "relative_intensity": null, "raman_active": false, "kinetic_energy": "Cl 77%"}, {"frequency_cm-1": 51, "symmetry": "Eg", "relative_intensity": null, "raman_active": true, "kinetic_energy": "Cl 69%, Cr 21%", "motion": "shifts CrCl₆ groups"}, {"frequency_cm-1": 64, "symmetry": "Eu (⊥ c)", "relative_intensity": 2, "raman_active": false, "kinetic_energy": "Cl 79%, Na 21%", "motion": "turns CrCl₆ groups"}, {"frequency_cm-1": 66, "symmetry": "A2u (∥ c)", "relative_intensity": 4, "raman_active": false, "kinetic_energy": "Cl 76%, Na 23%", "motion": "turns CrCl₆ groups"}, {"frequency_cm-1": 92, "symmetry": "A2g", "relative_intensity": null, "raman_active": false, "kinetic_energy": "Cl 53%, Na 44%"}, {"frequency_cm-1": 94, "symmetry": "Eg", "relative_intensity": null, "raman_active": true, "kinetic_energy": "Cl 94%", "motion": "turns CrCl₆ groups"}, {"frequency_cm-1": 112, "symmetry": "A1g", "relative_intensity": null, "raman_active": true, "kinetic_energy": "Cl 60%, Na 40%", "motion": "bends CrCl₆ groups"}, {"frequency_cm-1": 127, "symmetry": "Eg", "relative_intensity": null, "raman_active": true, "kinetic_energy": "Na 54%, Cl 45%"}, {"frequency_cm-1": 134, "symmetry": "Eg", "relative_intensity": null, "raman_active": true, "kinetic_energy": "Na 50%, Cl 50%"}, {"frequency_cm-1": 135, "symmetry": "A1u", "relative_intensity": null, "raman_active": false, "kinetic_energy": "Cl 100%", "motion": "bends CrCl₆ groups"}, {"frequency_cm-1": 136, "symmetry": "Eu (⊥ c)", "relative_intensity": 8, "raman_active": false, "kinetic_energy": "Na 68%, Cl 27%"}, {"frequency_cm-1": 138, "symmetry": "A2g", "relative_intensity": null, "raman_active": false, "kinetic_energy": "Na 67%, Cl 21%"}, {"frequency_cm-1": 138, "symmetry": "Eu (⊥ c)", "relative_intensity": 0, "raman_active": false, "kinetic_energy": "Cl 76%, Na 20%", "motion": "bends CrCl₆ groups"}, {"frequency_cm-1": 141, "symmetry": "A2u (∥ c)", "relative_intensity": 2, "raman_active": false, "kinetic_energy": "Na 76%, Cl 17%"}, {"frequency_cm-1": 145, "symmetry": "Eu (⊥ c)", "relative_intensity": 3, "raman_active": false, "kinetic_energy": "Cl 52%, Na 47%"}, {"frequency_cm-1": 152, "symmetry": "A1u", "relative_intensity": null, "raman_active": false, "kinetic_energy": "Na 53%, Cl 47%"}, {"frequency_cm-1": 159, "symmetry": "A2g", "relative_intensity": null, "raman_active": false, "kinetic_energy": "Na 58%, Cl 33%"}, {"frequency_cm-1": 160, "symmetry": "A1g", "relative_intensity": null, "raman_active": true, "kinetic_energy": "Na 55%, Cl 45%"}, {"frequency_cm-1": 161, "symmetry": "Eg", "relative_intensity": null, "raman_active": true, "kinetic_energy": "Cl 64%, Na 31%", "motion": "bends CrCl₆ groups"}, {"frequency_cm-1": 171, "symmetry": "A2u (∥ c)", "relative_intensity": 44, "raman_active": false, "kinetic_energy": "Na 67%, Cl 31%"}, {"frequency_cm-1": 172, "symmetry": "Eu (⊥ c)", "relative_intensity": 48, "raman_active": false, "kinetic_energy": "Na 65%, Cl 33%"}, {"frequency_cm-1": 177, "symmetry": "Eg", "relative_intensity": null, "raman_active": true, "kinetic_energy": "Na 84%"}, {"frequency_cm-1": 179, "symmetry": "Eu (⊥ c)", "relative_intensity": 2, "raman_active": false, "kinetic_energy": "Cl 64%, Na 31%", "motion": "bends CrCl₆ groups"}, {"frequency_cm-1": 181, "symmetry": "Eg", "relative_intensity": null, "raman_active": true, "kinetic_energy": "Cl 61%, Na 38%"}, {"frequency_cm-1": 199, "symmetry": "A1g", "relative_intensity": null, "raman_active": true, "kinetic_energy": "Cl 96%", "motion": "bends CrCl₆ groups"}, {"frequency_cm-1": 209, "symmetry": "A2u (∥ c)", "relative_intensity": 0, "raman_active": false, "kinetic_energy": "Cl 82%", "motion": "bends CrCl₆ groups"}, {"frequency_cm-1": 211, "symmetry": "A2g", "relative_intensity": null, "raman_active": false, "kinetic_energy": "Cl 79%, Na 16%", "motion": "bends CrCl₆ groups"}, {"frequency_cm-1": 215, "symmetry": "Eu (⊥ c)", "relative_intensity": 6, "raman_active": false, "kinetic_energy": "Cl 75%, Na 20%", "motion": "bends CrCl₆ groups"}, {"frequency_cm-1": 221, "symmetry": "A1u", "relative_intensity": null, "raman_active": false, "kinetic_energy": "Cl 57%, Na 43%"}, {"frequency_cm-1": 223, "symmetry": "Eg", "relative_intensity": null, "raman_active": true, "kinetic_energy": "Cl 73%, Na 22%", "motion": "bends CrCl₆ groups"}, {"frequency_cm-1": 234, "symmetry": "Eg", "relative_intensity": null, "raman_active": true, "kinetic_energy": "Cl 95%", "motion": "stretches Cr–Cl antisymmetrically"}, {"frequency_cm-1": 235, "symmetry": "Eu (⊥ c)", "relative_intensity": 3, "raman_active": false, "kinetic_energy": "Cl 93%", "motion": "stretches Cr–Cl antisymmetrically"}, {"frequency_cm-1": 284, "symmetry": "A1g", "relative_intensity": null, "raman_active": true, "kinetic_energy": "Cl 99%", "motion": "stretches Cr–Cl symmetrically"}, {"frequency_cm-1": 286, "symmetry": "A1u", "relative_intensity": null, "raman_active": false, "kinetic_energy": "Cl 96%", "motion": "stretches Cr–Cl symmetrically"}, {"frequency_cm-1": 308, "symmetry": "Eu (⊥ c)", "relative_intensity": 100, "raman_active": false, "kinetic_energy": "Cr 64%, Cl 36%", "motion": "stretches Cr–Cl antisymmetrically"}, {"frequency_cm-1": 308, "symmetry": "Eg", "relative_intensity": null, "raman_active": true, "kinetic_energy": "Cr 64%, Cl 35%", "motion": "stretches Cr–Cl antisymmetrically"}, {"frequency_cm-1": 319, "symmetry": "A2u (∥ c)", "relative_intensity": 40, "raman_active": false, "kinetic_energy": "Cr 66%, Cl 31%", "motion": "stretches Cr–Cl antisymmetrically"}, {"frequency_cm-1": 350, "symmetry": "A2g", "relative_intensity": null, "raman_active": false, "kinetic_energy": "Cr 60%, Cl 37%", "motion": "stretches Cr–Cl antisymmetrically"}]}, "structure": {"cell": {"a": 6.801, "c": 12.055}, "sites": [["Na", "2a", 0, 0, 0.25], ["Na", "4f", "1/3", "2/3", 0.5408], ["Cr", "2c", "1/3", "2/3", 0.25], ["Cl", "12i", 0.0562, 0.379, 0.1344]], "relaxed_in": "r²SCAN+U (U = 1 eV on Cr)", "starting_structure": "a calculated one from the Materials Project"}, "ground_state": {"method": "r²SCAN+U", "program": "dft", "energy_above_hull_meV_per_atom": 2, "magnetic_order": "ferromagnetic", "kind_of_order_is_decided_in_this_method": false}, "notes_on_the_results": {"notes": ["The Born charges, as means over directions and each element's atoms, are 1.12 for Na, 2.44 for Cr and −0.97 for Cl. A line's dipole needn't follow from the mean Born charges, since their principal values run from 0.74 to 1.33 for Na and from −1.63 to −0.57 for Cl.", "The remaining notes are on the crystal's structure and ground state.", "The magnetic order is undecided, since the lowest states are too close to rank with confidence.", "The gap depends on the order: in r²SCAN+U and on the same k-points, another state, with opposed spins and no net moment, has a gap that is 0.05 eV wider."]}, "run_times": {"this_property": ["r²SCAN+U finite-difference Γ-point phonons with their ground state (20 atoms, 32 k-points, spin-polarised): 2.2 min on 16 vCPUs (AMD EPYC).", "r²SCAN+U single point with Berry-phase polarisation (20 atoms, 32 k-points, spin-polarised): 19 s on 4 vCPUs (AMD EPYC).", "r²SCAN+U single point with Berry-phase polarisation, 10 runs (20 atoms, 32 k-points, spin-polarised): 12 to 21 s each on 16 vCPUs (AMD EPYC), summing to 2.9 min.", "HSE06 single point (20 atoms, 12 k-points, spin-polarised): 30 s on 16 vCPUs (AMD EPYC).", "HSE06 DFPT permittivity and Born charges with their ground state (20 atoms, 12 k-points, further k-points of its own for the field's response, spin-polarised): 2.8 min on 32 vCPUs (AMD EPYC).", "Together these used 3.0 vCPU-hours."]}}